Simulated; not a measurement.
{"formula": "CaZnSi", "space_group": "P6_3/mmc", "property": "optical response and colour of a metal", "method": {"name": "r²SCAN", "program": "dft", "known_error": "In our tests on 21 metals, its reflectance near 633 nm missed the measured one by 4 percentage points in the median, but by 19 to 28 in copper, TiN and AuAl₂, and in an earlier test by 38 in VN."}, "notes": ["The spectrum is that of independent particles, without local fields or spin–orbit coupling. The free electrons' damping isn't calculated, but taken as 0.1 eV. The transitions between bands are smeared by 0.1 eV, and their lifetimes, which would smooth peaks and dips, are left out.", "A reflectance is a flat surface's at normal incidence, and the colour is that of its mirror reflection in daylight. They and ε are means over polarisations. The film is free-standing and has that mean ε, and the sunlight is AM1.5G. The sphere is far smaller than the wavelength, and a value for a range is a mean over photon energy. The dip is the lowest clear local minimum from 390 to 750 nm, and its place is only rough.", "The lowest plasmon is taken as the first energy at which ε₁ rises through zero with an ε₂ under 2, or under 5 if that zero is sharp. The strongest peak of energy loss can lie far higher. Over 8 eV ε₁ often grazes zero, so the plasmon can be many eV wide, and another zero could have counted. Its energy hasn't been tested against measurement."], "caution": "The crystal's structure or ground state is in some doubt; see the notes after the results.", "values": {"unscreened_plasma_energy_of_free_electrons_eV": 1.56, "least_unscreened_plasma_energy_over_polarisations_eV": 1.21, "polarisation_of_plasmon_and_onset": "across c", "lowest_plasmon_eV": 13.71, "interband_onset_eV": null, "reflectance_percent": {"450 nm": 44, "550 nm": 58, "633 nm": 58, "650 nm": 56}, "permittivity_at_633_nm": {"ε1": 15, "ε2": 26}, "dip_in_reflectance": {"wavelength_nm": 740, "reflectance_percent": 46}, "interband_ε2": {"0.5 eV": 1.2, "0.75 eV": 0.07, "1 eV": 0.19, "1.25 eV": 30, "1.5 eV": 24, "2 eV": 28, "3 eV": 9.3, "5 eV": 7.8}, "colour_CIELAB": {"L*": 80, "a*": -4, "b*": 12, "C*": 13}, "sunlight_absorbed_by_an_opaque_piece_percent": 50, "daylight_through_a_10_nm_film_percent": 18, "width_of_hyperbolic_range_eV": 0.0, "absorption_of_a_small_sphere_in_water_um2_per_um3": {"400 to 700 nm": 17, "700 to 1350 nm": 2.6}, "mean_interband_ε2_from_800_to_2500_nm": 11}, "structure": {"cell": {"a": 4.195, "c": 8.285}, "sites": [["Ca", "2a", 0, 0, 0], ["Zn", "2c", "1/3", "2/3", 0.25], ["Si", "2d", "1/3", "2/3", 0.75]], "relaxed_in": "r²SCAN", "starting_structure": "a calculated one from the Materials Project"}, "ground_state": {"method": "r²SCAN", "program": "dft", "energy_above_hull_meV_per_atom": 0, "magnetic_order": "none"}, "notes_on_the_results": {"notes": ["The free electrons' plasma energy is 1.56 eV (1.7 across c and 1.2 along c). The plasmon is given for light polarised across c, where the crystal conducts best. That polarisation's ε₁ first rises through zero at 0.44 eV, but with an ε₂ of 7.4 that is too damped to count as a plasmon. The lowest zero that is sharp, or has little loss, is the plasmon at 13.71 eV.", "Up to 8 eV, the mean ε₂ of the transitions between bands has local peaks of 34 at 1.4 eV, 28 at 2.1 eV and 14 at 3.7 eV. For light polarised across c, the ε₂ of the transitions between bands is already over 1 at 0.3 eV, the lowest energy that is looked at, so no onset is given. But it falls under 1 higher up. Counting only energies below 5 eV, it stays there longest from 0.54 eV, and that stretch ends at 1.08 eV. A clear window, in which it stays under 1 just above the plasmon, is looked for only where the plasmon lies under 5 eV.", "At 633 nm, by axis, ε is 27 + 31i across c and −6.6 + 18i along c. Depending on the polarisation, it reflects 56% across c and 60% along c, a contrast of 4 points.", "Between 0.5 and 5 eV, a small sphere of it in water absorbs with its most prominent peak at 3.20 eV, where its cross-section for each volume is 27 μm² per μm³ and ε is 1.3 + 10i for the polarisation that absorbs most. By 5 eV that cross-section has risen further, to 59. The sphere's plasmon needs ε₁ near −3.5 and a small ε₂.", "From 3.75 eV to 5.39 eV, ε₁ is negative for one polarisation and positive for another, and that is the widest of several such stretches. But to count as hyperbolic it has to be larger in size than ε₂ in both, and no such range is 0.05 eV wide. Within that stretch it comes nearest at 4.19 eV, where ε is −5.3 + 13i across c and 2.8 + 6.8i along c.", "The remaining notes are on the crystal's structure and ground state.", "Learned potentials relaxed some other structures of this formula and put them higher, and DFT didn't calculate them, so one may still be lower."]}, "run_times": {"this_property": ["r²SCAN single point with independent-particle optics (6 atoms, 726 k-points, 47 empty bands): 7.7 min on 4 vCPUs (AMD EPYC)."]}}